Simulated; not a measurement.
{"formula": "Sr4Fe3RuO12", "space_group": "P4/mmm", "property": "band gap", "method": {"name": "HSE06, without phonons or spin–orbit coupling", "program": "dft", "known_error": "In our tests on 44 magnetic insulators of 3d metals, HSE06 missed the measured gap, mostly an edge of absorption, by 0.7 eV on average, and was usually too wide."}, "notes": ["Whether the gap is direct is left open, since the calculated cell is nearly 4 copies of a smaller one, whose bands it folds together.", "An atomic sphere holds only a third to three quarters of a 4d or 5d ion's spin.", "The remaining notes are on the crystal's structure and ground state.", "r²SCAN+U can choose the wrong magnetic order, or give one to a crystal that really has none."], "caution": "Some of these results are doubtful; see the notes after them.", "structure": {"cell": {"a": 5.499, "c": 7.768}, "sites": [["Sr", "4i", 0, 0.5, 0.2433], ["Fe", "1a", 0, 0, 0], ["Fe", "1b", 0, 0, 0.5], ["Fe", "1c", 0.5, 0.5, 0], ["Ru", "1d", 0.5, 0.5, 0.5], ["O", "2g", 0, 0, 0.2429], ["O", "2h", 0.5, 0.5, 0.2512], ["O", "4j", 0.2465, 0.2465, 0], ["O", "4k", 0.2527, 0.2527, 0.5]], "relaxed_in": "r²SCAN+U (U = 2.5 eV on Fe)", "starting_structure": "a guess, made by putting other elements into another crystal's structure, and relaxing or resizing it with learned potentials"}, "values": {"band_gap_eV": 0.44, "gap_type": null, "least_direct_gap_eV": null, "sizes_of_the_largest_moments_within_atomic_spheres_μB": {"Fe": 3.93, "Ru": 1.5}}, "ground_state": {"method": "r²SCAN+U", "program": "dft", "energy_above_hull_meV_per_atom": 7, "band_gap_eV": 0.0, "magnetic_order": "ferrimagnetic"}, "notes_on_the_results": {"notes": ["HSE06 can hold up moments and open a false gap in a compound of a 4d or 5d metal that is really a metal, as many ruthenates and molybdates are.", "The remaining notes are on the crystal's structure and ground state.", "The Fe ions lie on a symmetry axis and, by a rough count from the net moment, may have their d level partly filled, and no run started from a Jahn–Teller distortion that alternates from ion to ion. So r²SCAN+U could have missed a gap that needs such a distortion, or an order of the orbitals or charges.", "The crystal comes out as a metal with its U, which suits insulators: a U favours moments, and an order of charges or orbitals that would open a gap can be missed.", "The ground state leaves out spin–orbit coupling, which is strong on Ru, and can change or remove the moments, and with them the order and any gap."]}, "run_times": {"this_property": ["HSE06 single point with band energies, 3 runs (20 atoms, 64 k-points, spin-polarised): from 56 s to 71 s (both of those: bands at 6 k-points) on 16 vCPUs (AMD EPYC), summing to 3.2 min.", "PBEsol+U single point, 6 runs (20 atoms, 18 k-points, spin-polarised): 9 to 15 s each on 4 vCPUs (AMD EPYC), summing to 76 s.", "PBEsol+U search for the lowest filling of the orbitals (20 atoms, 18 k-points, spin-polarised, light settings): 12 s on 4 vCPUs (AMD EPYC).", "Together these used 57 vCPU-minutes."]}}